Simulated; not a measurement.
{"material": "amorphous La₆₁Al₃₉ oxynitride with 5% N", "nominal_atomic_percent": {"Al": 15.83, "La": 24.76, "N": 2.97, "O": 56.44}, "how_its_cells_were_made": "The learned potential PET-MAD-S 1.6 cooled 6 melts of about 101 atoms (starting temperature 3300 to 4100 K) at 73 to 89 K/ps, with its pressure corrected to DFT's, to 45% of their starting temperature, and then to 300 K in a few ps. VASP, in r²SCAN+rVV10 without spin, then relaxed each glass's atoms and volume at 0 K. Springs kept the hot anions from pairing. So fast a quench leaves more disorder than a real glass has, and the composition may really crystallise or unmix.", "cell": "Number 4 of 6. One cell's values scatter about the glass's.", "atoms_in_the_cell": {"Al": 16, "La": 25, "N": 3, "O": 57}, "structure": {"method": "A learned potential's quench, last relaxed in r²SCAN+rVV10 by our DFT code.", "cubic_cell_side_angstrom": 11.51, "positions_angstrom": {"Al": [[2.55, 5.06, 7.12], [4.29, 2.99, 0.03], [11.34, 4.58, 8.32], [11.14, 8.59, 1.35], [3.84, 7.55, 10.61], [5.62, 1.03, 1.91], [6.42, 1.4, 10.0], [6.95, 7.58, 10.25], [2.46, 4.93, 10.36], [11.43, 6.61, 5.82], [7.95, 4.63, 2.84], [7.99, 2.96, 5.21], [2.5, 7.83, 1.16], [6.47, 4.42, 9.9], [10.52, 6.37, 3.01], [5.59, 0.88, 5.4]], "La": [[8.04, 7.87, 4.3], [8.95, 2.45, 8.31], [0.77, 0.73, 1.84], [4.98, 5.76, 1.64], [11.36, 1.9, 5.37], [0.77, 2.18, 9.97], [0.95, 7.56, 9.24], [10.63, 10.49, 10.34], [8.99, 2.42, 0.73], [2.45, 10.79, 6.97], [9.67, 6.08, 11.0], [8.43, 6.25, 7.68], [4.27, 10.06, 3.38], [6.96, 9.92, 0.77], [10.41, 9.42, 7.05], [6.98, 10.59, 8.08], [8.27, 0.07, 3.97], [1.22, 4.39, 1.79], [0.09, 9.89, 3.99], [4.24, 2.44, 7.93], [4.79, 8.08, 7.27], [2.56, 7.04, 4.38], [3.53, 2.71, 4.03], [5.73, 4.94, 5.82], [3.43, 11.04, 10.43]], "N": [[0.78, 5.65, 7.14], [9.62, 4.62, 8.96], [2.82, 6.28, 0.1]], "O": [[10.13, 8.08, 2.72], [8.23, 8.26, 11.24], [3.29, 4.96, 3.1], [3.95, 0.95, 5.98], [1.25, 0.2, 11.09], [0.38, 11.29, 5.98], [8.08, 4.37, 6.19], [11.4, 2.84, 7.78], [4.74, 1.72, 10.43], [6.84, 8.21, 8.63], [10.2, 7.68, 8.68], [0.29, 5.97, 4.16], [2.15, 11.0, 3.31], [2.52, 1.02, 8.66], [5.31, 0.77, 3.63], [8.99, 5.83, 3.53], [5.48, 7.77, 11.2], [10.58, 0.6, 3.54], [3.24, 3.71, 6.13], [7.37, 5.91, 10.1], [7.35, 2.87, 10.36], [4.36, 10.2, 8.4], [6.37, 5.22, 3.39], [5.13, 4.45, 11.08], [11.24, 8.08, 11.21], [1.37, 2.58, 3.46], [6.24, 2.52, 5.43], [6.46, 1.38, 8.25], [0.76, 8.22, 5.65], [0.69, 4.96, 9.96], [2.59, 3.41, 11.36], [6.6, 7.07, 6.0], [8.32, 3.01, 3.48], [3.63, 6.25, 6.3], [6.88, 9.57, 3.04], [9.05, 1.72, 5.85], [4.71, 2.54, 1.66], [10.82, 10.33, 1.29], [6.88, 11.3, 10.4], [9.32, 9.8, 4.92], [8.22, 4.55, 1.11], [0.79, 9.79, 8.63], [1.17, 8.24, 2.19], [3.82, 7.8, 2.4], [11.38, 2.7, 0.87], [9.76, 7.16, 5.94], [10.99, 5.75, 1.46], [6.63, 11.06, 5.77], [2.9, 8.91, 11.32], [9.24, 10.83, 8.39], [5.96, 4.39, 8.22], [3.62, 9.04, 5.39], [3.39, 7.33, 8.96], [2.96, 4.41, 8.74], [10.04, 1.37, 10.26], [4.82, 11.14, 1.16], [7.36, 0.8, 1.64]]}}, "density": {"method": "The volume that VASP's r²SCAN+rVV10 gave after the learned potential's quench.", "known_error": "It was 4% from the measured density (root mean square) in 45 oxide glasses and dense films.", "g_per_cm3": 5.29}, "thermal_conductivity": {"method": "Calculated by the harmonic theory of Allen and Feldman, in r²SCAN+rVV10 without spin, by our plane-wave PAW DFT code. That relaxed the cell's atoms again at its volume, to 0.003 eV/Å, and found its force constants by perturbation theory, at 500 eV and Γ. They were interpolated to 4×4×4 wavevectors, with the long-ranged forces of the Born charges. A mode's diffusivity sums its couplings to the others by the heat flux, and we gave that sum's delta function a Gaussian's standard deviation of 0.98 meV, which is four spacings of the lower half of the modes. The modes have Bose–Einstein statistics, and the structure is frozen at every temperature. Anharmonicity, the long free paths of sound waves, any electrons' heat and a film's interfaces are left out.", "known_error": "It usually reads low, and it failed its check on films. For about 55 bulk oxide glasses at room temperature, it gave a median 0.8 of the measured value, and 0.65 to 1.1 for eight in ten. About a quarter of those were measured as diffusivities, which we multiplied by our own heat capacities. For 19 oxide and nitride films the median was 0.8 too, but that range was 0.5 to 1.6, and it predicted the changes between one laboratory's films no better than assuming none. In–Zn and In–Ga–Zn oxides read 0.45 to 0.75, and no oxide of Hf or Zr could be checked. Other temperatures are nearly unchecked, and the cold values can be much lower still, as Si₃N₄'s was at 100 K.", "at_300_k_w_per_m_k": 0.74, "along_x_y_and_z_at_300_k_w_per_m_k": [0.715, 0.694, 0.81], "by_temperature_w_per_m_k": {"100 K": 0.388, "150 K": 0.53, "200 K": 0.628, "250 K": 0.694, "300 K": 0.74, "400 K": 0.795, "500 K": 0.826, "600 K": 0.844}}, "dielectric_response": {"method": "Perturbation theory in r²SCAN+rVV10 by our DFT code, on a shifted 2×2×2 mesh, with the ions' part from the harmonic modes at Γ. One soft mode can dominate that part in a cell.", "known_error": "These weren't themselves checked against measurements. In 356 oxide cells both constants were a median 2% above those of a method in VASP, whose static constant erred by about 25% against measured oxides. That one was 1.6 to 1.8 times too high for five of nine films with much La or Zr, and only 0.4 to 0.6 of the four highest measured constants, those of Nb₂O₅, SrTa₂O₆, LaLuO₃ and a bismuth borate.", "electronic_dielectric_constant": 3.84, "static_dielectric_constant": 19.4, "mean_born_charges_e": {"Al": 2.61, "La": 4.01, "N": -2.59, "O": -2.35}}, "run_times": ["r²SCAN+rVV10 relaxation, perturbation theory with a field and Allen–Feldman sums in our DFT code (101 atoms): 576 s on 16 vCPUs (AMD EPYC)."]}